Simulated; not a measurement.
{"material": "amorphous SiO₂/largely crystalline HfO₂ with an oxide layer of V", "family": "dipole layers between amorphous silica and largely crystalline hafnia", "design": {"dopant": "V", "codopant": null, "share": 50}, "added_cations_1e14_per_cm2": {"V": 7.26}, "method": "Learned potentials made this structure. NEP89 quenched the two films, and PET-MAD relaxed them, and then, with every mass set to 25 u, melted the middle of the stack at 5000 K, held it at 3200 K for 4.5 ps, cooled it to 1400 K in 9 ps and then to 100 K, and relaxed it. r²SCAN at 500 eV (PAW, Γ point, dipole correction) then relaxed it for up to 12 steps, towards 0.12 eV/Å. Atoms tagged 0 stayed where the potentials put them, and those tagged 2 moved as one body. The undoped stacks' and crystalline oxides' values were calculated beforehand in the DFT code, with the same PAW files. A threshold shift is the vacuum step of a blank, which is the same stack with a layer of HfO₂, less this stack's.", "check_against_measurements": "This method missed its check: for six elements, differences between mean shifts were 0.32 V off, where 0.25 was allowed and predicting no change gives 0.44. That supports a large change's direction, and not its size. The other quantities are unchecked. No measured shift was compared for V.", "limits": "There is no silicon channel, gate metal or fixed charge, and the layer was put at the interface by hand. The potentials have no explicit long-range electrostatics. PET-MAD's energies favour large dipoles more than r²SCAN's do, so it probably exaggerates differences between layers. The slab's free faces can set its gap. The melt's height is fixed by an assumed volume for each oxide, which the added thickness mostly repeats.", "note": "This is one small glass. Its step scatters from glass to glass by 0.6 to 1.2 V, depending on the layer, so only the mean of many is a prediction. A state's shares are as the DFT code divides it among the atoms, and another division would give other shares.", "zero_of_the_shifts": "The blank only adds HfO₂ to HfO₂, which should shift nothing, yet its vacuum step lies 0.26 ± 0.05 V from that of the stack with no layer, for an unknown cause. So the zero of these shifts is unsure by about that much, and those from the blank were mostly more negative than the measured ones.", "threshold_shift_of_all_cells_V": {"mean": -0.254, "standard_error": 0.067, "cells": 125, "mean_from_the_stack_with_no_layer": 0.003}, "r2SCAN": {"vacuum_step_hafnia_less_silica_eV": -0.924, "slab_gap_eV": 2.074, "highest_filled_state_shares": {"O": 0.95, "Si": 0.0, "Hf": 0.05, "V": 0.0}, "lowest_empty_state_shares": {"O": 0.24, "Si": 0.02, "Hf": 0.0, "V": 0.74}, "threshold_shift_V": -0.766, "largest_force_left_eV_per_angstrom": 0.099, "dopants": {"V": {"effective_coordination_number": 3.66, "oxygen_bond_angstrom": 1.709, "share_of_its_oxygens_on_Si": 0.22, "share_of_its_oxygens_on_Hf": 0.37}}, "Si_O_Si_bridges": 45, "oxygens_on_one_Si": 6, "O_O_bonds": 0}, "structure_from_the_learned_potentials": {"cell_angstrom": [10.5, 10.5, 30.0], "elements": "O O O O O O O O O Si O O Si Si O Si Si Si O O O O O O O Si O O O O O Si O O O O O O O O O O Si Si Si O Si O O O Si O O O Si Si O O Si Si Si O Si O Si Si O O Si O Si Si O Hf O O O O O O O Hf Hf O O O Hf Hf O Hf O O O Hf Hf O Hf O O O Hf O O O O O O Hf O O O O Hf O O Hf O Hf Hf O O O O Hf O Hf O O O O O Hf O Hf Hf O Hf Hf O Hf O Hf O O O O V O O O O O O O V V V O O O O O O O V O V O O O V V", "tags": "1001000100101011101011011101100011011110001100100000001011101111101100002221211212211121211222111111121212112122211111221221121112222212212221221111111111111111111111111111", "positions_angstrom": [[2.041, 1.849, 10.603], [7.977, 2.748, 6.905], [0.426, 9.484, 7.487], [1.745, 5.221, 12.594], [2.584, 2.646, 5.777], [4.185, 0.449, 6.238], [9.515, 9.741, 5.3], [1.727, 5.769, 9.991], [2.039, 4.202, 7.804], [7.746, 1.691, 8.1], [2.042, 7.84, 11.624], [6.371, 1.012, 7.643], [2.504, 0.767, 9.467], [0.568, 9.525, 5.861], [0.294, 5.647, 17.268], [5.297, 5.034, 9.686], [1.398, 6.356, 11.461], [9.56, 9.828, 8.275], [6.457, 10.422, 10.349], [1.297, 8.131, 5.363], [8.394, 6.144, 10.196], [4.095, 0.581, 9.679], [8.597, 4.931, 5.663], [8.444, 8.376, 11.715], [7.592, 2.176, 9.631], [2.523, 1.567, 12.155], [0.085, 3.268, 6.275], [8.06, 6.194, 12.909], [5.668, 6.252, 10.709], [8.351, 9.051, 7.519], [9.152, 0.88, 8.105], [5.559, 10.349, 6.896], [4.012, 2.065, 12.41], [10.349, 6.566, 11.72], [2.138, 6.81, 7.539], [1.823, 9.859, 9.939], [9.636, 9.404, 9.786], [6.507, 2.22, 11.953], [1.565, 2.429, 13.154], [9.245, 4.48, 8.247], [2.243, 1.184, 7.93], [7.773, 6.522, 7.614], [8.793, 6.801, 11.601], [5.094, 7.444, 11.63], [9.147, 3.828, 6.739], [1.614, 5.299, 5.48], [5.145, 3.103, 11.973], [8.038, 7.598, 5.278], [1.598, 0.23, 5.528], [6.657, 4.666, 8.874], [1.607, 3.85, 6.285], [4.051, 5.562, 8.797], [10.165, 6.702, 6.643], [6.602, 9.758, 5.757], [7.238, 1.245, 10.909], [1.216, 6.734, 6.204], [5.484, 2.045, 17.296], [8.131, 1.872, 16.297], [5.108, 9.827, 9.685], [2.69, 1.112, 6.36], [7.021, 7.102, 13.761], [4.011, 6.728, 12.661], [9.29, 9.682, 11.331], [4.591, 8.622, 10.649], [1.674, 9.41, 11.509], [8.066, 5.465, 8.795], [4.85, 3.7, 10.484], [8.55, 0.586, 11.6], [8.619, 6.443, 6.242], [5.19, 9.317, 8.128], [2.451, 5.576, 8.552], [8.099, 9.102, 5.908], [5.556, 3.963, 22.905], [4.086, 7.463, 24.292], [2.791, 2.216, 24.667], [4.486, 3.958, 19.153], [5.233, 9.213, 24.718], [6.974, 5.662, 21.067], [9.441, 2.181, 20.709], [8.086, 3.964, 22.715], [9.667, 7.465, 19.01], [6.673, 5.713, 23.196], [1.422, 2.216, 23.192], [0.028, 2.407, 17.225], [9.489, 5.714, 20.829], [1.636, 9.344, 20.899], [1.423, 9.215, 23.19], [0.435, 5.741, 19.361], [10.484, 2.213, 24.719], [3.067, 0.432, 20.594], [5.763, 8.728, 17.095], [2.792, 9.218, 24.665], [2.79, 5.719, 24.666], [4.086, 0.463, 24.295], [8.34, 3.986, 20.595], [1.694, 2.172, 21.081], [3.083, 3.944, 20.603], [10.249, 0.286, 15.662], [0.447, 4.134, 15.019], [6.309, 0.094, 15.212], [5.688, 9.122, 19.305], [2.836, 7.465, 22.708], [1.556, 9.387, 17.505], [5.231, 5.712, 24.718], [1.959, 1.064, 18.895], [8.04, 5.716, 24.672], [6.96, 2.245, 21.05], [5.745, 2.341, 19.284], [0.306, 3.966, 22.906], [6.936, 9.208, 21.054], [0.307, 7.465, 22.905], [10.484, 9.215, 24.718], [9.337, 7.464, 24.298], [9.833, 0.429, 18.751], [9.655, 4.039, 18.908], [5.709, 5.637, 19.38], [5.484, 5.722, 17.285], [0.377, 9.036, 19.234], [4.085, 3.962, 24.296], [8.086, 0.465, 22.713], [9.429, 9.282, 20.732], [8.042, 2.217, 24.673], [8.088, 7.464, 22.714], [0.404, 2.364, 19.33], [1.73, 5.701, 21.083], [6.674, 2.215, 23.198], [4.244, 5.764, 20.823], [6.774, 0.434, 19.184], [4.248, 9.17, 20.802], [2.836, 0.465, 22.709], [5.558, 0.465, 22.906], [9.339, 0.463, 24.296], [0.307, 0.465, 22.902], [1.421, 5.716, 23.192], [3.085, 7.424, 20.598], [5.233, 2.214, 24.722], [6.674, 9.214, 23.195], [8.257, 0.448, 20.583], [5.56, 7.464, 22.904], [9.336, 3.964, 24.299], [8.042, 9.217, 24.671], [8.327, 7.471, 20.598], [2.834, 3.965, 22.711], [10.483, 5.715, 24.72], [7.632, 8.061, 14.895], [4.318, 7.448, 18.837], [1.675, 4.028, 13.895], [3.149, 4.326, 14.631], [6.147, 8.002, 12.715], [6.005, 2.84, 14.787], [2.94, 0.859, 16.143], [8.578, 4.59, 16.326], [6.983, 3.976, 19.109], [4.253, 2.035, 20.661], [9.478, 0.913, 16.872], [10.046, 4.238, 16.767], [2.711, 0.145, 17.544], [3.767, 6.754, 15.292], [1.647, 3.984, 19.221], [8.23, 9.796, 17.008], [6.018, 6.054, 14.502], [2.56, 10.453, 12.387], [6.87, 7.422, 19.214], [1.656, 7.407, 19.22], [6.395, 1.784, 15.888], [0.192, 9.665, 12.1], [6.984, 9.245, 16.066], [2.926, 5.63, 17.482], [5.05, 4.386, 12.934], [4.126, 10.417, 18.648], [4.397, 5.693, 14.01], [4.09, 6.623, 17.096]]}, "structure_after_r2SCAN": {"cell_angstrom": [10.5, 10.5, 30.0], "elements": "O O O O O O O O O Si O O Si Si O Si Si Si O O O O O O O Si O O O O O Si O O O O O O O O O O Si Si Si O Si O O O Si O O O Si Si O O Si Si Si O Si O Si Si O O Si O Si Si O Hf O O O O O O O Hf Hf O O O Hf Hf O Hf O O O Hf Hf O Hf O O O Hf O O O O O O Hf O O O O Hf O O Hf O Hf Hf O O O O Hf O Hf O O O O O Hf O Hf Hf O Hf Hf O Hf O Hf O O O O V O O O O O O O V V V O O O O O O O V O V O O O V V", "tags": "1001000100101011101011011101100011011110001100100000001011101111101100002221211212211121211222111111121212112122211111221221121112222212212221221111111111111111111111111111", "positions_angstrom": [[2.042, 1.802, 10.607], [7.977, 2.748, 6.905], [0.426, 9.484, 7.487], [1.832, 5.166, 12.577], [2.584, 2.646, 5.777], [4.185, 0.449, 6.238], [9.515, 9.741, 5.3], [1.724, 5.739, 9.986], [2.039, 4.202, 7.804], [7.746, 1.691, 8.1], [2.04, 7.794, 11.621], [6.371, 1.012, 7.643], [2.512, 0.738, 9.461], [0.568, 9.525, 5.861], [0.525, 5.462, 17.249], [5.293, 5.026, 9.69], [1.419, 6.298, 11.47], [9.56, 9.828, 8.275], [6.475, 10.402, 10.331], [1.297, 8.131, 5.363], [8.413, 6.167, 10.173], [4.104, 0.564, 9.676], [8.597, 4.931, 5.663], [8.524, 8.332, 11.749], [7.601, 2.165, 9.633], [2.549, 1.51, 12.149], [0.085, 3.268, 6.275], [8.056, 6.1, 12.856], [5.658, 6.231, 10.723], [8.351, 9.051, 7.519], [9.152, 0.88, 8.105], [5.559, 10.349, 6.896], [4.029, 2.034, 12.391], [10.37, 6.457, 11.744], [2.138, 6.81, 7.539], [1.847, 9.816, 9.919], [9.63, 9.39, 9.782], [6.516, 2.196, 11.941], [1.581, 2.346, 13.159], [9.245, 4.48, 8.247], [2.243, 1.184, 7.93], [7.773, 6.522, 7.614], [8.828, 6.753, 11.6], [5.12, 7.431, 11.653], [9.147, 3.828, 6.739], [1.614, 5.299, 5.48], [5.157, 3.082, 11.971], [8.038, 7.598, 5.278], [1.598, 0.23, 5.528], [6.657, 4.666, 8.874], [1.607, 3.85, 6.285], [4.051, 5.562, 8.797], [10.165, 6.702, 6.643], [6.602, 9.758, 5.757], [7.252, 1.221, 10.906], [1.216, 6.734, 6.204], [6.242, 1.957, 17.21], [8.761, 1.645, 15.783], [5.114, 9.811, 9.691], [2.69, 1.112, 6.36], [7.068, 7.034, 13.733], [4.054, 6.756, 12.726], [9.317, 9.66, 11.337], [4.61, 8.61, 10.67], [1.705, 9.369, 11.493], [8.066, 5.465, 8.795], [4.856, 3.688, 10.485], [8.556, 0.554, 11.604], [8.619, 6.443, 6.242], [5.19, 9.317, 8.128], [2.451, 5.576, 8.552], [8.099, 9.102, 5.908], [5.911, 3.773, 22.87], [4.441, 7.273, 24.257], [3.146, 2.026, 24.632], [4.816, 3.713, 19.078], [5.588, 9.023, 24.683], [7.313, 5.469, 21.014], [9.788, 1.978, 20.658], [8.44, 3.774, 22.68], [9.989, 7.307, 18.975], [7.028, 5.523, 23.161], [1.777, 2.026, 23.158], [0.346, 2.265, 17.175], [9.822, 5.525, 20.79], [1.995, 9.168, 20.856], [1.778, 9.025, 23.155], [0.762, 5.551, 19.336], [10.839, 2.023, 24.684], [3.423, 0.298, 20.591], [6.086, 8.756, 17.089], [3.146, 9.028, 24.63], [3.144, 5.529, 24.631], [4.441, 0.273, 24.26], [8.662, 3.79, 20.568], [2.027, 1.977, 21.038], [3.428, 3.769, 20.555], [10.918, -0.028, 15.792], [0.471, 4.049, 14.973], [6.61, 0.053, 15.096], [6.043, 8.973, 19.285], [3.191, 7.275, 22.673], [2.184, 9.152, 17.571], [5.586, 5.522, 24.683], [2.312, 0.88, 18.849], [8.395, 5.526, 24.637], [7.295, 2.049, 21.004], [6.074, 2.081, 19.251], [0.661, 3.776, 22.871], [7.296, 9.007, 21.02], [0.662, 7.275, 22.87], [10.839, 9.025, 24.683], [9.692, 7.274, 24.263], [10.214, 0.231, 18.628], [9.965, 3.837, 18.881], [6.061, 5.39, 19.288], [5.718, 5.656, 17.238], [0.74, 8.858, 19.191], [4.44, 3.772, 24.261], [8.441, 0.275, 22.678], [9.801, 9.102, 20.688], [8.397, 2.027, 24.638], [8.442, 7.274, 22.679], [0.744, 2.163, 19.276], [2.085, 5.512, 21.045], [7.028, 2.025, 23.163], [4.586, 5.606, 20.687], [7.204, 0.225, 19.156], [4.589, 9.022, 20.756], [3.191, 0.275, 22.674], [5.913, 0.275, 22.871], [9.694, 0.273, 24.261], [0.662, 0.275, 22.867], [1.776, 5.526, 23.157], [3.412, 7.276, 20.56], [5.588, 2.024, 24.687], [7.029, 9.024, 23.16], [8.632, 0.255, 20.572], [5.915, 7.274, 22.87], [9.691, 3.774, 24.264], [8.397, 9.027, 24.636], [8.649, 7.281, 20.545], [3.188, 3.775, 22.676], [10.838, 5.525, 24.685], [7.778, 7.952, 14.841], [4.553, 7.435, 18.75], [1.709, 3.957, 13.879], [3.165, 4.254, 14.647], [6.216, 7.973, 12.702], [6.477, 2.861, 14.697], [3.371, 0.713, 16.146], [8.708, 4.418, 16.496], [7.308, 3.758, 19.082], [4.599, 1.896, 20.711], [9.918, 0.702, 16.752], [10.212, 4.064, 16.821], [3.202, 0.014, 17.558], [3.812, 6.633, 15.37], [1.958, 3.786, 19.204], [8.579, 9.746, 16.834], [6.038, 6.032, 14.486], [2.619, 10.394, 12.362], [7.156, 7.229, 19.174], [1.951, 7.209, 19.216], [6.972, 1.748, 15.698], [0.231, 9.672, 12.082], [7.252, 9.215, 15.982], [3.194, 5.438, 17.642], [5.067, 4.35, 12.951], [4.643, 10.546, 18.701], [4.408, 5.647, 14.031], [4.264, 6.489, 17.152]]}, "run_times": ["melt and quench of 2 cells with the learned potential PET-MAD, 64 runs (172 atoms): 2,081 to 5,936 s each on 4 vCPUs (AMD EPYC, Intel Xeon).", "r²SCAN relaxation, 128 runs (172 atoms): 104 to 733 s each on 16 vCPUs (AMD EPYC, Intel Xeon).", "HSE06 single point, 4 runs (172 atoms): 557 to 805 s each on 16 vCPUs (AMD EPYC)."]}